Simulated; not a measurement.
{"formula": "Y2Pt3AuGe4", "space_group": "P-4m2", "property": "Mössbauer parameters", "of": {"nucleus": "197Au"}, "method": {"name": "r²SCAN", "program": "dft", "known_error": "Those of linear gold(I) were 11 to 38% too small, and those of square-planar gold(III) up to 1.9 mm/s off, most of all where the measured one is near zero."}, "notes": ["Spin–orbit coupling is left out, which can move the gradients at and beside Pt and Au. In our tests it moved some heavy elements' by next to nothing, and Bi's in Bi₂Se₃ by over half."], "values": {"sites": {"Au": {"isomer_shift_mm_per_s": null, "quadrupole_splitting_mm_per_s": -0.58, "Vzz_1e21_V_per_m2": -5.43, "asymmetry": 0, "Vzz_axis": "along c"}}}, "structure": {"cell": {"a": 4.308, "c": 10.101}, "sites": [["Y", "2g", 0, 0.5, 0.2505], ["Pt", "1a", 0, 0, 0], ["Pt", "2g", 0, 0.5, 0.6227], ["Au", "1b", 0.5, 0.5, 0], ["Ge", "1c", 0.5, 0.5, 0.5], ["Ge", "1d", 0, 0, 0.5], ["Ge", "2g", 0, 0.5, 0.8617]], "relaxed_in": "r²SCAN", "starting_structure": "a calculated one from the Alexandria database"}, "ground_state": {"method": "r²SCAN", "program": "dft", "energy_above_hull_meV_per_atom": 21, "magnetic_order": "none"}, "notes_on_the_results": {"notes": ["The parameters are for atoms at rest. Velocities are for the γ ray of 77.3 keV. The splitting has the sign of eQVzz, for the ground level's tabulated quadrupole moment Q of +547 mb (Stone, IAEA, INDC(NDS)-0833, 2021).", "At Au the isomer shift comes out as +2.00 mm/s.", "By Löwdin's projections in the DFT code, Au's d orbitals hold 9.57 electrons, and dxy + dx²−y² − (dxz + dyz)/2 − dz² is +0.02, with z along the axis of Vzz. These counts move charge from anions to cations, so they compare only between sites with like neighbours, and to about 0.03 electron. A positive imbalance makes Vzz more positive, but uneven p orbitals, which aren't counted, often outweigh it.", "The isomer shift is against a source in Pt, from the density at the nucleus by a straight line that is fitted to the measured shifts of 12 sites. It misses those by nearly a fifth of their range, so the shift isn't given as a value."]}, "run_times": {"this_property": ["r²SCAN single point with electric field gradients (10 atoms, 2,250 k-points): 98 s on 4 vCPUs (Intel Xeon).", "r²SCAN single point with electric field gradients on a coarser k-mesh as a check (10 atoms, 968 k-points): 85 s on 4 vCPUs (Intel Xeon).", "r²SCAN single point (10 atoms, 486 k-points): 41 s on 4 vCPUs (AMD EPYC).", "Together these used 15 vCPU-minutes."]}}